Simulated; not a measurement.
{"formula": "Hf3Fe2Au", "space_group": "P4/mmm", "property": "Bader charges", "method": {"name": "r²SCAN, with Bader's analysis of the density", "program": "our DFT code", "known_error": "In our tests on over 100 crystals, our DFT code's and VASP's mean charges of an element differed by 0.01 e in the median, and by about 0.3 e at most, in perchlorates, where our DFT code's match a calculation with all the electrons."}, "notes": ["Sites are numbered by element in the order of the structure's list, and are given only where an element's atoms differ by 0.05 e or more.", "A Bader charge is not an oxidation state: in a salt it's usually smaller, and in an alloy it also counts how the atoms share the space.", "Our own script averages the atoms' charges, and gives any maximum of the density on a bond between two like atoms of a non-metal or metalloid to those atoms.", "Electrons between the atoms, as in an electride, count as an atom's unless the density has a maximum there.", "The values leave out spin–orbit coupling.", "The remaining notes are on the crystal's structure and ground state.", "r²SCAN puts the magnetic metals Cr, Fe and Co too low in energy beside many of their compounds, so one that has been made can seem unstable, most of all where that element is among its competing phases.", "r²SCAN can give a metal moments that are too large, or that the real one lacks, and can choose the wrong order."], "values": {"mean_charges_e": {"Hf": 1.33, "Fe": -1.27, "Au": -1.46}, "charges_of_unlike_sites_e": {"Hf1": 1.24, "Hf2": 1.38}, "mean_basin_volumes_Å3": {"Hf": 14.5, "Fe": 17.6, "Au": 23.8}}, "structure": {"cell": {"a": 3.197, "c": 10.014}, "sites": [["Hf", "1a", 0, 0, 0], ["Hf", "2g", 0, 0, 0.3098], ["Fe", "2h", 0.5, 0.5, 0.1622], ["Au", "1d", 0.5, 0.5, 0.5]], "relaxed_in": "r²SCAN", "starting_structure": "a calculated one from the Alexandria database"}, "ground_state": {"method": "r²SCAN", "program": "our DFT code", "energy_above_hull_meV_per_atom": 91, "magnetic_order": "antiferromagnetic"}, "run_times": {"this_property": ["Our DFT code, r²SCAN single point with Bader charges (12 atoms, 484 k-points, spin-polarised): 45 s on 16 vCPUs (AMD EPYC)."]}}